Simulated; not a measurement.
{"formula": "BaSr2Te3", "space_group": "P-3m1", "property": "electric field gradients and quadrupole couplings", "method": {"name": "r²SCAN+rVV10", "program": "dft", "known_error": "In our tests on 74 crystals, 83 quadrupole couplings of various elements lay typically 10% from the measured ones, and within 25% four times in five, though small ones can be far off."}, "notes": ["The gradients are for atoms at rest. Vzz is the tensor's principal value of largest size. A coupling is the size of eQVzz/h, for the isotope's tabulated quadrupole moment Q (Stone, IAEA, INDC(NDS)-0833, 2021). A site's number counts its element's sites in the structure's order.", "Spin–orbit coupling is left out, which can move the gradients at and beside Te. In our tests it moved some heavy elements' by next to nothing, and Bi's in Bi₂Se₃ by over half.", "The remaining notes are on the crystal's structure and ground state.", "The gap in r²SCAN+rVV10 is typically 20 to 30% too narrow, by our tests.", "With spin–orbit coupling a gap in r²SCAN+rVV10 is usually too narrow, so it needn't be nearer the real one than the gap without."], "structure": {"cell": {"a": 4.794, "c": 11.76}, "sites": [["Ba", "1a", 0, 0, 0], ["Sr", "2d", "1/3", "2/3", 0.3389], ["Te", "1b", 0, 0, 0.5], ["Te", "2d", "1/3", "2/3", 0.8218]], "relaxed_in": "r²SCAN+rVV10", "starting_structure": "a calculated one from the Open Quantum Materials Database"}, "values": {"sites": {"Ba": {"Vzz_1e21_V_per_m2": -1.56, "asymmetry": 0.0, "Vzz_axis": "along c", "isotope": "137Ba", "quadrupole_coupling_size_MHz": 8.88, "highest_NQR_line_MHz": 4.44}, "Sr": {"Vzz_1e21_V_per_m2": 0.35, "asymmetry": 0.0, "isotope": "87Sr", "quadrupole_coupling_size_MHz": 2.61, "highest_NQR_line_MHz": 0.435}, "Te1": {"Vzz_1e21_V_per_m2": -1.73, "asymmetry": 0.0}, "Te2": {"Vzz_1e21_V_per_m2": 0.47, "asymmetry": 0.0}}}, "ground_state": {"method": "r²SCAN+rVV10", "program": "dft", "energy_above_hull_meV_per_atom": 6, "magnetic_order": "none"}, "run_times": {"this_property": ["r²SCAN+rVV10 single point with electric field gradients (6 atoms, 243 k-points): 11 s on 4 vCPUs (AMD EPYC)."]}}